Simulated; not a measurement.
{"formula": "Cs2KCrCl6", "space_group": "Fm-3m", "property": "band gap", "method": {"name": "HSE06, without phonons or spin–orbit coupling", "program": "dft", "known_error": "In our tests on 44 magnetic insulators of 3d metals, HSE06 missed the measured gap, mostly an edge of absorption, by 0.7 eV on average, and was usually too wide."}, "notes": ["Whether the gap is direct is judged in the zone of the magnetic cell, which is twice as large as the crystal's primitive cell and folds its bands.", "Excitations within a partly filled d shell can absorb light far below this gap.", "The remaining notes are on the crystal's structure and ground state.", "r²SCAN+U+rVV10 can choose the wrong magnetic order, or give one to a crystal that really has none."], "values": {"band_gap_eV": 4.29, "gap_type": "indirect, but nearly direct", "least_direct_gap_eV": 4.31, "sizes_of_the_largest_moments_within_atomic_spheres_μB": {"Cr": 2.76}}, "structure": {"cell": {"a": 10.567}, "sites": [["Cs", "8c", 0.25, 0.25, 0.25], ["K", "4a", 0, 0, 0], ["Cr", "4b", 0.5, 0.5, 0.5], ["Cl", "24e", 0.2771, 0, 0]], "relaxed_in": "r²SCAN+U+rVV10 (U = 1 eV on Cr)", "starting_structure": "a calculated one from the Materials Project"}, "ground_state": {"method": "r²SCAN+U+rVV10", "program": "dft", "energy_above_hull_meV_per_atom": 0, "band_gap_eV": 3.19, "magnetic_order": "antiferromagnetic"}, "notes_on_the_results": {"notes": ["The remaining notes are on the crystal's structure and ground state.", "The spins lie 7.5 Å or more apart and hardly couple, so they would be paramagnetic at all but the lowest temperatures."]}, "run_times": {"this_property": ["HSE06 single point with band energies (20 atoms, 16 k-points, bands at 2 k-points, spin-polarised): 43 s on 16 vCPUs (AMD EPYC)."]}}